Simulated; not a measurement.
{"formula": "CeYPdSe3", "space_group": "Cmcm", "property": "altermagnetism and spin splitting", "method": {"name": "r²SCAN", "program": "dft", "known_error": "Its classing of a given order agreed with a second analysis for all 137 antiferromagnets in our tests, so it is as sure as the calculated order and structure."}, "notes": ["These values belong to the calculated collinear order, which may well not be the real one, and another order would have others.", "The remaining notes are on the crystal's structure and ground state.", "r²SCAN leaves the 4f electron of trivalent Ce at the Fermi level, which can make an insulator a metal. A partly filled 4f shell has several states in r²SCAN, and a calculation can end in one that is up to 0.1 eV per atom above the lowest.", "Beside the open 4f shell of trivalent Ce, Eu or Yb, the gap in r²SCAN usually opens at the 4f levels, and was 4 to 8 times too narrow in our tests on five oxides.", "r²SCAN can choose the wrong magnetic order, or give one to a crystal that really has none."], "caution": "The crystal's structure or ground state is in some doubt; see the notes after the results.", "values": {"is_altermagnet": false, "largest_spin_moment_within_a_sphere_μB": 1.02}, "structure": {"cell": {"a": 4.057, "b": 13.456, "c": 10.293}, "sites": [["Ce", "4c", 0, 0.245, 0.25], ["Y", "4a", 0, 0, 0], ["Pd", "4c", 0, 0.5266, 0.25], ["Se", "4c", 0, 0.9051, 0.25], ["Se", "8f", 0, 0.3514, 0.5603]], "relaxed_in": "r²SCAN", "starting_structure": "a calculated one from the Open Quantum Materials Database"}, "ground_state": {"method": "r²SCAN", "program": "dft", "energy_above_hull_meV_per_atom": 19, "magnetic_order": "antiferromagnetic", "kind_of_order_is_decided_in_this_method": false}, "notes_on_the_results": {"notes": ["In the calculated order, spins are parallel out to 4.06 Å, and opposed in half of the Ce–Ce pairs at 5.53 Å and in none at 7.03 Å. The real crystal's pattern can be another.", "It isn't an altermagnet, since a translation takes one spin's atoms to the other's, which makes the two spins' bands the same at every k-point. None of the orders that were searched is one.", "The remaining notes are on the crystal's structure and ground state.", "The magnetic order is undecided, since the states that were compared may fill their orbitals differently."]}}